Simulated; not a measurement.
{"formula": "Ca2IrCuAl", "space_group": "Imm2", "property": "Mössbauer parameters", "of": {"nucleus": "193Ir"}, "method": {"name": "r²SCAN", "program": "dft", "known_error": "These runs use's own PAW data, which differ from the ground state's."}, "notes": ["Spin–orbit coupling is left out, which can move the gradients at and beside Ir. In our tests it moved some heavy elements' by next to nothing, and Bi's in Bi₂Se₃ by over half."], "structure": {"cell": {"a": 4.172, "b": 9.072, "c": 5.462}, "sites": [["Ca", "4d", 0, 0.3041, 0], ["Ir", "2a", 0, 0, 0.2515], ["Cu", "2a", 0, 0, 0.7408], ["Al", "2b", 0, 0.5, 0.5156]], "relaxed_in": "r²SCAN", "starting_structure": "a calculated one from the Open Quantum Materials Database"}, "values": {"sites": {"Ir": {"isomer_shift_mm_per_s": 1.23, "quadrupole_splitting_mm_per_s": -3.66, "Vzz_1e21_V_per_m2": -22.2, "asymmetry": 0.66, "Vzz_axis": "along c (towards a neighbouring Cu)"}}}, "ground_state": {"method": "r²SCAN", "program": "dft", "energy_above_hull_meV_per_atom": 10, "magnetic_order": "none"}, "notes_on_the_results": {"notes": ["The parameters are for atoms at rest. Velocities are for the γ ray of 73 keV. The splitting has the sign of eQVzz, for the ground level's tabulated quadrupole moment Q of +751 mb (Stone, IAEA, INDC(NDS)-0833, 2021).", "By Löwdin's projections in the DFT code, Ir's d orbitals hold 8.32 electrons, and dxy + dx²−y² − (dxz + dyz)/2 − dz² is +0.09, with z along the axis of Vzz. These counts move charge from anions to cations, so they compare only between sites with like neighbours, and to about 0.03 electron. A positive imbalance makes Vzz more positive, but uneven p orbitals, which aren't counted, often outweigh it.", "The isomer shift is against Ir metal, from the density at the nucleus by a straight line that is fitted to the measured shifts of 7 sites. So few sites make the known error itself unsure, and five of them are complex ions, which we calculated in salts of our own choice."]}, "run_times": {"this_property": ["r²SCAN single point with electric field gradients (5 atoms, 3,645 k-points): 2.4 min on 4 vCPUs (Intel Xeon).", "r²SCAN single point with electric field gradients on a coarser k-mesh as a check (5 atoms, 1,920 k-points): 58 s on 4 vCPUs (Intel Xeon).", "r²SCAN single point (5 atoms, 864 k-points): 25 s on 4 vCPUs (AMD EPYC).", "Together these used 15 vCPU-minutes."]}}